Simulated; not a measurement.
{"formula": "CuFeI2Br2", "space_group": "P1", "property": "relaxed structure and formation energy", "method": {"name": "r²SCAN+U+rVV10 (U = 2.5 eV on Fe)", "program": "dft", "known_error": "On oxides and halides with a U in our tests, it missed measured formation enthalpies by 0.03 eV per atom and volumes by 2% on average. Its competing phases and elements may have used any of our builds. Put on one zero, their energies agreed within 0.13 meV per atom in nine of ten, but about one magnetic run in fifty ended in another state."}, "notes": ["A learned potential took the relaxation's first steps, and DFT finished it. No distortion of lower symmetry was looked for, except any that an order of spins or orbitals brings, so the crystal may be unstable against one.", "The values with spin–orbit coupling rest on a further run, with no atom moved and the spins started along c. All the others leave it out.", "The hull is built from a list of measured and predicted phases of these elements, in the same method. Most of those were relaxed by a learned potential and then loosely by DFT, which in a few left the potential's cell as it was.", "The energies of the metals with a U, and of O₂, F₂ and Cl₂, each have a shift that is fitted to measured formation enthalpies.", "A label such as I1 counts that element's sites, in the structure's order.", "Our list of phases has no other structure of this formula, so none was compared.", "r²SCAN binds monovalent Cu in halides too weakly against divalent Cu and the metal, by 0.3 to 0.5 eV for each Cu atom in our tests against measurement. So it makes the real CuCl, CuBr and CuI unstable, and halides with less Cu too stable.", "Its gap is called direct or indirect in the zone of the magnetic cell, which is twice as large as the crystal's primitive cell and folds its bands.", "In our tests on five chlorides and bromides, the gap in r²SCAN with a U was up to 1.5 eV too narrow.", "r²SCAN+U+rVV10 can choose the wrong magnetic order, or give one to a crystal that really has none."], "values": {"formation_energy_eV_per_atom": -0.396, "energy_above_hull_meV_per_atom": 108, "band_gap_eV": 0.91, "gap_is_direct": false, "least_direct_gap_eV": 0.95, "density_g_per_cm3": 4.67, "volume_Å3_per_atom": 31.55, "magnetic_order": "antiferromagnetic", "kind_of_order_is_decided_in_this_method": true, "net_moment_μB_per_formula_unit": 0.0, "formation_energy_with_spin_orbit_eV_per_atom": -0.389, "band_gap_with_spin_orbit_eV": 0.84, "dimensions_of_bonding": 3, "is_polar": true, "nearest_neighbours_Å": {"Fe–Br": 2.38, "Cu–Br": 2.44, "Cu–I": 2.56}, "neighbours": {"Cu": "2 Br at 2.44 Å and 2 I at 2.56 and 2.57 Å [CuBr₂I₂ tetrahedron, angles 107 to 113°]", "Fe": "2 Br at 2.38 Å and 2 I at 2.57 Å [FeBr₂I₂ tetrahedron, angles 105 to 112°]", "I1": "1 Cu at 2.56 Å and 1 Fe at 2.57 Å (Cu–I–Fe 106°)", "I2": "1 Cu at 2.57 Å and 1 Fe at 2.57 Å (Cu–I–Fe 108°)", "Br1": "1 Fe at 2.38 Å and 1 Cu at 2.44 Å (Fe–Br–Cu 108°)", "Br2": "1 Fe at 2.38 Å and 1 Cu at 2.44 Å (Fe–Br–Cu 110°)"}, "shortest_distances_of_other_pairs_Å": {"Cu–Fe": 3.91}, "lowest_mixture_of_other_formulas": [{"formula": "FeBr2", "space_group": "P-3m1", "share_of_atoms": 0.5, "formation_energy_eV_per_atom": -0.838, "structure_is_from": "the Materials Project"}, {"formula": "Cu3I4", "space_group": "P-43m", "share_of_atoms": 0.389, "formation_energy_eV_per_atom": -0.217, "structure_is_from": "OQMD"}, {"formula": "I2", "share_of_atoms": 0.111}], "energy_above_that_mixture_meV_per_atom": 108}, "structure": {"cell": {"a": 5.838, "b": 5.832, "c": 6.836, "alpha": 114.19, "beta": 114.25, "gamma": 90.28}, "sites": [["Cu", "1a", 0, 0, 0], ["Fe", "1a", 0.2287, 0.7586, 0.5], ["I", "1a", 0.3775, 0.3873, 0.248], ["I", "1a", 0.6162, 0.1379, 0.7495], ["Br", "1a", 0.1214, 0.6379, 0.7499], ["Br", "1a", 0.8781, 0.8746, 0.2491]], "relaxed_in": "r²SCAN+U+rVV10 (U = 2.5 eV on Fe)", "before_relaxation": {"source": "a calculated one from the Open Quantum Materials Database", "space_group": "P1", "cell": {"a": 5.987, "b": 5.994, "c": 6.891, "alpha": 114.4, "beta": 114.7, "gamma": 90.19}, "sites": [["Cu", "1a", 0, 0, 0], ["Fe", "1a", 0.234, 0.7607, 0.5], ["I", "1a", 0.3685, 0.3904, 0.2508], ["I", "1a", 0.6127, 0.1295, 0.7488], ["Br", "1a", 0.1265, 0.6514, 0.7492], ["Br", "1a", 0.8901, 0.8726, 0.2503]]}}, "notes_on_the_results": {"notes": ["Through its 2 I and 2 Br, Cu shares corners with 4 Fe. Through its 2 I and 2 Br, Fe shares corners with 4 Cu.", "The formation energy is relative to fcc Cu, Fe's fitted energy, solid I₂ and solid Br₂.", "Occupations of the d shells' natural orbitals, out of 1 for each spin, with U = 2.5 eV on Fe: Fe, majority 1.00 × 5 and minority 0.37, 0.28, 0.27, 0.12, 0.11."]}, "run_times": {"relaxation_and_ground_state": ["The learned potential PET-OMat, first guess at the structure, which DFT may not use (6 atoms): 8 s on 4 vCPUs (Intel Xeon).", "r²SCAN+U+rVV10 single point, 8 runs (6 atoms): from 24 s (72 k-points, spin-polarised, light settings) to 61 s (80 k-points, spin-polarised, light settings) on 4 vCPUs (Intel Xeon), summing to 5.9 min.", "r²SCAN+U+rVV10 single point, 10 runs (spin-polarised): from 9 s (12 atoms, 40 k-points, light settings) to 56 s (12 atoms, 120 k-points) on 16 vCPUs (Intel Xeon), summing to 4.0 min.", "r²SCAN+U+rVV10 relaxation, 2 runs (6 atoms, 100 k-points, spin-polarised): 17 s (2 steps) and 27 s (7 steps) on 16 vCPUs.", "r²SCAN+U+rVV10 single point with band energies, 3 runs (12 atoms, spin-polarised): from 23 s (36 k-points, bands at 12 k-points) to 2.1 min (120 k-points, bands at 198 k-points) on 16 vCPUs (Intel Xeon), summing to 3.4 min.", "r²SCAN+U+rVV10+SOC single point with band energies (12 atoms, 36 k-points, bands at 12 k-points): 52 s on 16 vCPUs (Intel Xeon).", "Together these used 2.8 vCPU-hours."]}}